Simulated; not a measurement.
{"material": "amorphous Sb₁₈Se₅₁Te₃₁", "nominal_atomic_percent": {"Sb": 18.0, "Se": 51.0, "Te": 31.0}, "how_its_cells_were_made": "A learned potential (a NEP) cooled 6 melts of about 100 atoms (starting temperature 1200 K) at 0.7 K/ps, under 0.3 GPa, and another, PET-MAD, annealed them. VASP, in r²SCAN+rVV10 without spin, then relaxed each glass's atoms and volume at 0 K. The melts were cooled under a load, which was chosen to bring six trial glasses near their measured densities. So fast a quench leaves more disorder than a real glass has, and the composition may really crystallise or unmix.", "cell": "Number 2 of 6. One cell's values scatter about the glass's.", "atoms_in_the_cell": {"Sb": 18, "Se": 51, "Te": 31}, "structure": {"method": "A learned potential's quench, last relaxed in r²SCAN+rVV10 by our DFT code.", "cubic_cell_side_angstrom": 14.753, "positions_angstrom": {"Sb": [[10.39, 13.31, 10.56], [11.8, 5.36, 14.59], [13.95, 3.49, 9.64], [14.32, 2.27, 2.1], [11.19, 9.28, 10.67], [2.01, 12.04, 5.49], [8.79, 7.67, 13.71], [1.41, 3.79, 6.34], [12.48, 2.0, 5.48], [13.94, 12.78, 1.62], [9.91, 14.69, 14.39], [6.17, 14.59, 14.54], [4.93, 11.54, 3.22], [13.68, 12.15, 12.55], [2.71, 14.21, 9.02], [4.76, 5.79, 12.77], [14.28, 11.89, 8.56], [3.85, 8.18, 1.5]], "Se": [[11.03, 11.88, 12.72], [4.77, 7.61, 8.13], [2.2, 10.1, 7.33], [13.35, 8.74, 7.0], [7.1, 2.93, 9.49], [14.24, 11.58, 4.84], [0.6, 13.74, 6.87], [7.7, 11.7, 10.49], [7.99, 1.65, 0.29], [5.38, 10.27, 1.04], [10.38, 0.83, 11.94], [14.73, 6.19, 1.64], [4.35, 14.39, 11.14], [2.46, 9.61, 3.42], [5.31, 7.2, 3.44], [4.35, 13.05, 7.26], [1.62, 12.12, 10.1], [6.07, 6.88, 14.73], [0.24, 1.98, 7.82], [6.49, 6.22, 10.93], [2.59, 13.09, 1.03], [5.16, 3.19, 12.89], [11.91, 4.26, 12.2], [8.73, 9.51, 0.79], [1.71, 4.62, 13.41], [11.62, 6.99, 9.4], [8.01, 12.96, 13.82], [5.48, 3.54, 4.52], [2.92, 0.17, 4.07], [9.24, 5.37, 0.12], [8.38, 13.55, 2.87], [8.58, 0.73, 6.71], [10.37, 1.4, 4.02], [6.09, 14.02, 2.48], [1.98, 5.65, 2.72], [10.87, 10.97, 8.46], [13.56, 14.35, 14.36], [14.17, 10.56, 14.56], [13.03, 13.9, 9.77], [13.7, 9.86, 10.76], [14.0, 0.21, 3.53], [3.56, 2.31, 0.91], [13.54, 3.9, 4.06], [14.71, 2.96, 13.48], [11.49, 2.77, 0.92], [11.49, 7.92, 13.36], [2.9, 8.65, 11.36], [11.06, 3.98, 6.82], [11.31, 12.32, 1.93], [7.04, 10.43, 4.33], [14.71, 5.56, 7.47]], "Te": [[11.14, 5.93, 4.14], [7.75, 3.83, 5.73], [10.87, 14.75, 7.76], [10.97, 8.36, 6.02], [14.56, 1.38, 11.44], [11.08, 2.62, 9.01], [5.81, 4.91, 2.31], [7.6, 6.5, 6.25], [8.33, 10.92, 8.17], [14.3, 9.5, 3.33], [4.75, 12.18, 12.33], [6.88, 0.52, 8.63], [7.48, 2.54, 12.01], [7.01, 8.77, 11.17], [8.69, 7.26, 3.8], [1.7, 0.66, 0.08], [4.74, 9.6, 9.62], [2.45, 2.79, 3.18], [1.54, 7.16, 9.83], [3.84, 4.21, 7.74], [9.82, 3.54, 2.78], [4.69, 0.51, 5.96], [14.61, 7.31, 5.36], [3.51, 8.44, 5.81], [2.37, 11.64, 13.68], [8.06, 12.6, 5.25], [2.63, 4.58, 10.16], [10.14, 5.47, 10.83], [11.3, 10.02, 0.49], [0.53, 6.79, 13.92], [11.34, 9.86, 3.7]]}}, "density": {"method": "The volume that VASP's r²SCAN+rVV10 gave after the learned potential's quench.", "known_error": "It was about 4% under the measured density in 32 chalcogenide glasses and films.", "g_per_cm3": 5.26}, "thermal_conductivity": {"method": "Calculated by the harmonic theory of Allen and Feldman, in r²SCAN+rVV10 without spin, by our plane-wave PAW DFT code. That relaxed the cell's atoms again at its volume, to 0.003 eV/Å, and found its force constants by perturbation theory, at 300 eV and Γ. They were interpolated to 4×4×4 wavevectors. The long-ranged forces of the Born charges are left out in this cell, where the filled and empty levels at that k-point, which may be a defect's, lie within 0.5 eV, and the levels there are smeared by 0.05 eV. A mode's diffusivity sums its couplings to the others by the heat flux, and we gave that sum's delta function a Gaussian's standard deviation of 0.3 meV, which is four spacings of the lower half of the modes. The modes have Bose–Einstein statistics, and the structure is frozen at every temperature. Anharmonicity, the long free paths of sound waves, any electrons' heat and a film's interfaces are left out.", "known_error": "It usually reads low, and it failed its check on changes. For about 35 chalcogenide glasses and films at room temperature, it gave a median of about 0.75 of the measured value, and 0.6 to 1.15 for eight in ten. Most bulk selenides read about 0.7, as did Ge₂Sb₂Te₅, the best-measured film, while one laboratory's films and two Te-rich glasses mostly read high. It followed the changes among bulk Ge–Ga–Se glasses, but among like tellurides it did worse than assuming none. Other temperatures are unchecked, and many such glasses soften or crystallise below 600 K.", "at_300_k_w_per_m_k": 0.162, "along_x_y_and_z_at_300_k_w_per_m_k": [0.142, 0.161, 0.182], "by_temperature_w_per_m_k": {"100 K": 0.15, "150 K": 0.157, "200 K": 0.16, "250 K": 0.161, "300 K": 0.162, "400 K": 0.162, "500 K": 0.163, "600 K": 0.163}}, "run_times": ["r²SCAN+rVV10 relaxation, perturbation theory and Allen–Feldman sums in our DFT code (100 atoms): 2,875 s on 16 vCPUs (AMD EPYC)."]}